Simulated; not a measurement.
{"material": "amorphous Mg₀.₅Ta₀.₅O₁.₀₇N₀.₄₆ on GaN", "family": "amorphous insulators on GaN and silicon carbide", "design": {"channel": "GaN", "host": "Ta", "guest": "Mg", "share": 0.5, "nitrogen": 0.3}, "what": "one periodic stack of amorphous Mg₀.₅Ta₀.₅O₁.₀₇N₀.₄₆ and GaN(0001), with two interfaces", "formula": "Ga120Mg24Ta24H18N144O57", "method": "Quenched from the melt with the learned potential PET-MAD, and partly relaxed in r²SCAN with the channel's inner planes held. The barriers use this stack's line-up, HSE06 edges for the channel, and dielectric-dependent PBE0 edges for the vibrating glass. The channel is two mirrored halves, whose backs are capped with hydrogen and face each other across a gap.", "check_against_measurements": {"summary": "Barriers for holes were compared with 18 photoemission values from three groups, mostly of simple oxides on GaN. A change of insulator within one group's values was 0.63 eV off, against 1.03 eV for predicting no change, but among the metal oxides alone it was hardly better than predicting no change. Barriers for electrons failed the same check (1.6 eV off, no better than no change), and oxynitrides, the interface's own dipole and the other properties are unchecked.", "properties": {"barrier for holes": {"bar": "missed, with an error in a change of 0.63 eV, where 0.5 was allowed and predicting no change gives 1.03", "least_change_taken_as_resolved": "0.65 eV"}}, "failed": {"barrier for electrons": "an error in a change of 1.63 eV, against a bar of 0.50 and 1.60 for predicting no change"}}, "known_limit": "Against 12 measured cases on GaN and SiC, ten of this method's conduction edges were within about 0.8 eV, as often high as low. MgO's was about 3 eV too low, and that of an oxide of Al and Ti 1.5 eV too high. So a change in the barrier for electrons between insulators was no better than predicting none.", "caveats": ["By our own rule, a cell is partly crystallised if its cations' strongest Bragg peak is over half a perfect crystal's. Glassy ones have 0.15 to 0.4 of it, and some lie between.", "The hybrid's gaps of these glasses can miss those of real films by about 2 eV either way. Silica's is 9.9 eV against a measured 8.9 (Afanas'ev and Stesmans, 2000), and MgO's barriers on GaN are 2.3 eV for holes and 0.1 for electrons, against a measured 1.2 and 2.8 (Supardan and colleagues, 2019)."], "why_null": "On GaN, this method put the conduction edge about 3 eV too low for MgO, and 1.5 eV too high for an oxide of Al and Ti, so it gives no barrier for electrons for insulators like those.", "against_photoemission": "This very pair wasn't compared. In the check's MgO on GaN, the insulator's conduction edge over the channel's valence edge is 2.91 eV below one group's measured value, and the barrier for holes is 1.12 eV above one group's measured value. In the check's Ta₂O₅ on GaN, the insulator's conduction edge over the channel's valence edge is 0.78 eV above one group's measured value, and the barrier for holes is 0.44 eV above one group's measured value. Nitrogen moves the valence edge, and this design may miss by another amount.", "quench_ps": 13.8, "partly_crystallised": false, "strongest_bragg_peak_of_the_cations": 0.359, "barriers_ev": {"electrons": null, "holes": -0.913}, "r2scan_gap_at_one_k_point_ev": 0.643, "largest_force_left_ev_angstrom": 0.399, "structure_from_learned_potential": {"lattice_angstrom": [[9.567, 5.524, 0.0], [-9.567, 5.524, 0.0], [0.0, 0.0, 48.496]], "sites_fractional": [["Ga", 0.9995, 0.4986, 0.5831], ["Ga", 0.1788, 0.8371, 0.5797], ["Ga", 0.0096, 0.0063, 0.5807], ["Ga", 0.1713, 0.3353, 0.5775], ["Ga", 0.3364, 0.665, 0.5785], ["Ga", 0.3411, 0.1696, 0.5793], ["Ga", 0.5025, 0.5005, 0.5784], ["Ga", 0.6721, 0.8353, 0.5702], ["Ga", 0.5121, 0.0065, 0.5778], ["Ga", 0.6704, 0.3397, 0.5766], ["Ga", 0.8468, 0.6756, 0.5771], ["Ga", 0.8412, 0.1705, 0.5796], ["N", 0.1678, 0.6635, 0.567], ["N", 0.343, 0.002, 0.5651], ["N", 0.1734, 0.169, 0.5653], ["N", 0.3382, 0.502, 0.565], ["N", 0.5038, 0.8347, 0.5648], ["N", 0.5029, 0.3369, 0.5643], ["N", 0.6743, 0.6686, 0.5647], ["N", 0.8407, 0.0024, 0.5652], ["N", 0.6766, 0.1739, 0.5654], ["N", 0.8399, 0.5052, 0.5654], ["N", 0.012, 0.8415, 0.5661], ["N", 0.0035, 0.3376, 0.566], ["Ga", 0.1654, 0.6654, 0.5261], ["Ga", 0.334, 0.0003, 0.5252], ["Ga", 0.1679, 0.1669, 0.5253], ["Ga", 0.3337, 0.5, 0.5248], ["Ga", 0.4981, 0.8334, 0.5239], ["Ga", 0.4995, 0.333, 0.5246], ["Ga", 0.6673, 0.6645, 0.5239], ["Ga", 0.8371, 0.003, 0.5243], ["Ga", 0.6682, 0.1677, 0.5249], ["Ga", 0.8352, 0.5004, 0.5251], ["Ga", 0.0025, 0.8355, 0.5254], ["Ga", 0.0005, 0.3351, 0.5257], ["N", 0.0, 0.5, 0.5118], ["N", 0.1667, 0.8333, 0.5118], ["N", 0.0, 0.0, 0.5118], ["N", 0.1667, 0.3333, 0.5118], ["N", 0.3333, 0.6667, 0.5118], ["N", 0.3333, 0.1667, 0.5118], ["N", 0.5, 0.5, 0.5118], ["N", 0.6667, 0.8333, 0.5118], ["N", 0.5, 0.0, 0.5118], ["N", 0.6667, 0.3333, 0.5118], ["N", 0.8333, 0.6667, 0.5118], ["N", 0.8333, 0.1667, 0.5118], ["Ga", 0.0, 0.5, 0.4714], ["Ga", 0.1667, 0.8333, 0.4714], ["Ga", 0.0, 0.0, 0.4714], ["Ga", 0.1667, 0.3333, 0.4714], ["Ga", 0.3333, 0.6667, 0.4714], ["Ga", 0.3333, 0.1667, 0.4714], ["Ga", 0.5, 0.5, 0.4714], ["Ga", 0.6667, 0.8333, 0.4714], ["Ga", 0.5, 0.0, 0.4714], ["Ga", 0.6667, 0.3333, 0.4714], ["Ga", 0.8333, 0.6667, 0.4714], ["Ga", 0.8333, 0.1667, 0.4714], ["N", 0.1667, 0.6667, 0.4583], ["N", 0.3333, 1.0, 0.4583], ["N", 0.1667, 0.1667, 0.4583], ["N", 0.3333, 0.5, 0.4583], ["N", 0.5, 0.8333, 0.4583], ["N", 0.5, 0.3333, 0.4583], ["N", 0.6667, 0.6667, 0.4583], ["N", 0.8333, 1.0, 0.4583], ["N", 0.6667, 0.1667, 0.4583], ["N", 0.8333, 0.5, 0.4583], ["N", 0.0, 0.8333, 0.4583], ["N", 1.0, 0.3333, 0.4583], ["Ga", 0.1667, 0.6667, 0.4179], ["Ga", 0.3333, 1.0, 0.4179], ["Ga", 0.1667, 0.1667, 0.4179], ["Ga", 0.3333, 0.5, 0.4179], ["Ga", 0.5, 0.8333, 0.4179], ["Ga", 0.5, 0.3333, 0.4179], ["Ga", 0.6667, 0.6667, 0.4179], ["Ga", 0.8333, 1.0, 0.4179], ["Ga", 0.6667, 0.1667, 0.4179], ["Ga", 0.8333, 0.5, 0.4179], ["Ga", 0.0, 0.8333, 0.4179], ["Ga", 1.0, 0.3333, 0.4179], ["N", 0.0, 0.5, 0.4047], ["N", 0.1667, 0.8333, 0.4047], ["N", 0.0, 0.0, 0.4047], ["N", 0.1667, 0.3333, 0.4047], ["N", 0.3333, 0.6667, 0.4047], ["N", 0.3333, 0.1667, 0.4047], ["N", 0.5, 0.5, 0.4047], ["N", 0.6667, 0.8333, 0.4047], ["N", 0.5, 0.0, 0.4047], ["N", 0.6667, 0.3333, 0.4047], ["N", 0.8333, 0.6667, 0.4047], ["N", 0.8333, 0.1667, 0.4047], ["Ga", 0.0, 0.5, 0.3643], ["Ga", 0.1667, 0.8333, 0.3643], ["Ga", 0.0, 0.0, 0.3643], ["Ga", 0.1667, 0.3333, 0.3643], ["Ga", 0.3333, 0.6667, 0.3643], ["Ga", 0.3333, 0.1667, 0.3643], ["Ga", 0.5, 0.5, 0.3643], ["Ga", 0.6667, 0.8333, 0.3643], ["Ga", 0.5, 0.0, 0.3643], ["Ga", 0.6667, 0.3333, 0.3643], ["Ga", 0.8333, 0.6667, 0.3643], ["Ga", 0.8333, 0.1667, 0.3643], ["N", 0.1667, 0.6667, 0.3511], ["N", 0.3333, 1.0, 0.3511], ["N", 0.1667, 0.1667, 0.3511], ["N", 0.3333, 0.5, 0.3511], ["N", 0.5, 0.8333, 0.3511], ["N", 0.5, 0.3333, 0.3511], ["N", 0.6667, 0.6667, 0.3511], ["N", 0.8333, 1.0, 0.3511], ["N", 0.6667, 0.1667, 0.3511], ["N", 0.8333, 0.5, 0.3511], ["N", 0.0, 0.8333, 0.3511], ["N", 1.0, 0.3333, 0.3511], ["H", 0.3333, 1.0, 0.3301], ["H", 0.1667, 0.1667, 0.3301], ["H", 0.3333, 0.5, 0.3301], ["H", 0.5, 0.8333, 0.3301], ["H", 0.6667, 0.6667, 0.3301], ["H", 0.6667, 0.1667, 0.3301], ["H", 0.8333, 0.5, 0.3301], ["H", 0.0, 0.8333, 0.3301], ["H", 1.0, 0.3333, 0.3301], ["Ga", 0.0024, 0.5, 0.994], ["Ga", 0.1654, 0.8306, 0.0008], ["Ga", 0.0039, 0.0001, 0.0016], ["Ga", 0.1671, 0.3345, 0.0072], ["Ga", 0.3366, 0.6692, 0.9999], ["Ga", 0.3396, 0.1695, 0.0025], ["Ga", 0.4953, 0.4987, 0.0016], ["Ga", 0.6716, 0.8296, 0.0024], ["Ga", 0.4999, 0.9987, 0.9986], ["Ga", 0.6649, 0.3391, 0.9987], ["Ga", 0.8285, 0.6642, 0.0065], ["Ga", 0.8308, 0.1593, 0.9993], ["N", 0.1647, 0.6622, 0.0119], ["N", 0.3337, 0.9988, 0.0136], ["N", 0.17, 0.168, 0.014], ["N", 0.3297, 0.5027, 0.0149], ["N", 0.504, 0.8344, 0.0133], ["N", 0.5006, 0.3348, 0.0145], ["N", 0.6621, 0.6587, 0.0163], ["N", 0.8385, 0.0006, 0.0143], ["N", 0.6675, 0.1697, 0.0113], ["N", 0.8389, 0.5003, 0.0122], ["N", 0.999, 0.8312, 0.0138], ["N", 0.9965, 0.3313, 0.0111], ["Ga", 0.1659, 0.6649, 0.0527], ["Ga", 0.3342, 0.9996, 0.0538], ["Ga", 0.1673, 0.1659, 0.0549], ["Ga", 0.3345, 0.5023, 0.055], ["Ga", 0.5002, 0.8338, 0.0535], ["Ga", 0.501, 0.334, 0.0542], ["Ga", 0.6654, 0.6658, 0.0556], ["Ga", 0.8338, 0.0004, 0.0541], ["Ga", 0.6661, 0.1668, 0.0526], ["Ga", 0.8344, 0.4983, 0.0534], ["Ga", 0.001, 0.8338, 0.0547], ["Ga", 0.9973, 0.3335, 0.0534], ["N", 0.0, 0.5, 0.0668], ["N", 0.1667, 0.8333, 0.0668], ["N", 0.0, 0.0, 0.0668], ["N", 0.1667, 0.3333, 0.0668], ["N", 0.3333, 0.6667, 0.0668], ["N", 0.3333, 0.1667, 0.0668], ["N", 0.5, 0.5, 0.0668], ["N", 0.6667, 0.8333, 0.0668], ["N", 0.5, 0.0, 0.0668], ["N", 0.6667, 0.3333, 0.0668], ["N", 0.8333, 0.6667, 0.0668], ["N", 0.8333, 0.1667, 0.0668], ["Ga", 0.0, 0.5, 0.1071], ["Ga", 0.1667, 0.8333, 0.1071], ["Ga", 0.0, 0.0, 0.1071], ["Ga", 0.1667, 0.3333, 0.1071], ["Ga", 0.3333, 0.6667, 0.1071], ["Ga", 0.3333, 0.1667, 0.1071], ["Ga", 0.5, 0.5, 0.1071], ["Ga", 0.6667, 0.8333, 0.1071], ["Ga", 0.5, 0.0, 0.1071], ["Ga", 0.6667, 0.3333, 0.1071], ["Ga", 0.8333, 0.6667, 0.1071], ["Ga", 0.8333, 0.1667, 0.1071], ["N", 0.1667, 0.6667, 0.1203], ["N", 0.3333, 1.0, 0.1203], ["N", 0.1667, 0.1667, 0.1203], ["N", 0.3333, 0.5, 0.1203], ["N", 0.5, 0.8333, 0.1203], ["N", 0.5, 0.3333, 0.1203], ["N", 0.6667, 0.6667, 0.1203], ["N", 0.8333, 1.0, 0.1203], ["N", 0.6667, 0.1667, 0.1203], ["N", 0.8333, 0.5, 0.1203], ["N", 0.0, 0.8333, 0.1203], ["N", 1.0, 0.3333, 0.1203], ["Ga", 0.1667, 0.6667, 0.1607], ["Ga", 0.3333, 1.0, 0.1607], ["Ga", 0.1667, 0.1667, 0.1607], ["Ga", 0.3333, 0.5, 0.1607], ["Ga", 0.5, 0.8333, 0.1607], ["Ga", 0.5, 0.3333, 0.1607], ["Ga", 0.6667, 0.6667, 0.1607], ["Ga", 0.8333, 1.0, 0.1607], ["Ga", 0.6667, 0.1667, 0.1607], ["Ga", 0.8333, 0.5, 0.1607], ["Ga", 0.0, 0.8333, 0.1607], ["Ga", 1.0, 0.3333, 0.1607], ["N", 0.0, 0.5, 0.1739], ["N", 0.1667, 0.8333, 0.1739], ["N", 0.0, 0.0, 0.1739], ["N", 0.1667, 0.3333, 0.1739], ["N", 0.3333, 0.6667, 0.1739], ["N", 0.3333, 0.1667, 0.1739], ["N", 0.5, 0.5, 0.1739], ["N", 0.6667, 0.8333, 0.1739], ["N", 0.5, 0.0, 0.1739], ["N", 0.6667, 0.3333, 0.1739], ["N", 0.8333, 0.6667, 0.1739], ["N", 0.8333, 0.1667, 0.1739], ["Ga", 0.0, 0.5, 0.2142], ["Ga", 0.1667, 0.8333, 0.2142], ["Ga", 0.0, 0.0, 0.2142], ["Ga", 0.1667, 0.3333, 0.2142], ["Ga", 0.3333, 0.6667, 0.2142], ["Ga", 0.3333, 0.1667, 0.2142], ["Ga", 0.5, 0.5, 0.2142], ["Ga", 0.6667, 0.8333, 0.2142], ["Ga", 0.5, 0.0, 0.2142], ["Ga", 0.6667, 0.3333, 0.2142], ["Ga", 0.8333, 0.6667, 0.2142], ["Ga", 0.8333, 0.1667, 0.2142], ["N", 0.1667, 0.6667, 0.2274], ["N", 0.3333, 1.0, 0.2274], ["N", 0.1667, 0.1667, 0.2274], ["N", 0.3333, 0.5, 0.2274], ["N", 0.5, 0.8333, 0.2274], ["N", 0.5, 0.3333, 0.2274], ["N", 0.6667, 0.6667, 0.2274], ["N", 0.8333, 1.0, 0.2274], ["N", 0.6667, 0.1667, 0.2274], ["N", 0.8333, 0.5, 0.2274], ["N", 0.0, 0.8333, 0.2274], ["N", 1.0, 0.3333, 0.2274], ["H", 0.3333, 1.0, 0.2485], ["H", 0.1667, 0.1667, 0.2485], ["H", 0.3333, 0.5, 0.2485], ["H", 0.5, 0.8333, 0.2485], ["H", 0.6667, 0.6667, 0.2485], ["H", 0.6667, 0.1667, 0.2485], ["H", 0.8333, 0.5, 0.2485], ["H", 0.0, 0.8333, 0.2485], ["H", 1.0, 0.3333, 0.2485], ["N", 0.5468, 0.5834, 0.7232], ["O", 0.9847, 0.0696, 0.8662], ["O", 0.3027, 0.1565, 0.859], ["Ta", 0.0404, 0.9232, 0.7842], ["Ta", 0.6901, 0.7589, 0.8953], ["Mg", 0.8491, 0.9387, 0.9459], ["Mg", 0.4742, 0.1616, 0.8487], ["O", 0.8128, 0.1026, 0.9617], ["N", 0.2487, 0.5617, 0.7195], ["O", 0.4422, 0.8481, 0.7207], ["Ta", 0.7742, 0.3353, 0.7467], ["Mg", 0.3001, 0.8476, 0.8078], ["O", 0.2118, 0.2424, 0.7201], ["Mg", 0.702, 0.7888, 0.7926], ["N", 0.0374, 0.3455, 0.6669], ["O", 0.0315, 0.029, 0.6184], ["O", 0.3685, 0.6401, 0.7671], ["Ta", 0.2051, 0.2295, 0.757], ["Mg", 0.3335, 0.9243, 0.7428], ["N", 0.5286, 0.5299, 0.6169], ["O", 0.6312, 0.8427, 0.7564], ["O", 0.9963, 0.3554, 0.8857], ["N", 0.4401, 0.9791, 0.7784], ["N", 0.4185, 0.9386, 0.8485], ["N", 0.5927, 0.5816, 0.9124], ["Ta", 0.7479, 0.3885, 0.8228], ["O", 0.0496, 0.2475, 0.8244], ["O", 0.1231, 0.8592, 0.8107], ["O", 0.8715, 0.8448, 0.9151], ["O", 0.3529, 0.0469, 0.7123], ["O", 0.5802, 0.8417, 0.6486], ["O", 0.5831, 0.2999, 0.7563], ["Mg", 0.9395, 0.9026, 0.6759], ["O", 0.7061, 0.2001, 0.658], ["Mg", 0.7732, 0.293, 0.882], ["Mg", 0.1958, 0.0253, 0.6358], ["N", 0.493, 0.9845, 0.9592], ["O", 0.5548, 0.2506, 0.814], ["Ta", 0.6667, 0.5388, 0.6962], ["Ta", 0.2625, 0.8949, 0.6864], ["N", 0.176, 0.8462, 0.9617], ["N", 0.3846, 0.3524, 0.7704], ["Mg", 0.2729, 0.8614, 0.8792], ["Ta", 0.3114, 0.824, 0.9417], ["O", 0.4167, 0.0245, 0.6622], ["Mg", 0.3802, 0.8533, 0.634], ["N", 0.7403, 0.0954, 0.8668], ["O", 0.4573, 0.5036, 0.966], ["O", 0.8695, 0.5251, 0.9053], ["Mg", 0.0522, 0.5175, 0.9108], ["Ta", 0.7187, 0.0421, 0.6446], ["Mg", 0.5299, 0.6834, 0.9466], ["O", 0.874, 0.5846, 0.8301], ["N", 0.9661, 0.4899, 0.6221], ["O", 0.7901, 0.7007, 0.8701], ["O", 0.1627, 0.3303, 0.6153], ["Ta", 0.6585, 0.0497, 0.937], ["N", 0.7739, 0.1797, 0.7679], ["N", 0.8491, 0.3085, 0.8351], ["O", 0.3705, 0.6804, 0.6162], ["Ta", 0.9552, 0.6688, 0.7271], ["Ta", 0.62, 0.9941, 0.7752], ["O", 0.649, 0.6409, 0.6618], ["O", 0.8882, 0.8613, 0.8093], ["Mg", 0.4382, 0.1716, 0.7816], ["N", 0.7478, 0.5089, 0.7293], ["O", 0.8645, 0.7332, 0.7002], ["O", 0.6494, 0.5999, 0.7834], ["Ta", 0.157, 0.5334, 0.7566], ["O", 0.1671, 0.116, 0.9142], ["Mg", 0.9735, 0.6261, 0.7925], ["Ta", 0.1363, 0.0514, 0.8764], ["Ta", 0.6991, 0.53, 0.633], ["Mg", 0.8064, 0.408, 0.9391], ["O", 0.5813, 0.7781, 0.8658], ["O", 0.0171, 0.0847, 0.7743], ["O", 0.2746, 0.7352, 0.6682], ["N", 0.1087, 0.8819, 0.6681], ["O", 0.6544, 0.3554, 0.615], ["O", 0.2009, 0.8421, 0.6174], ["Ta", 0.8945, 0.4013, 0.6556], ["Ta", 0.4796, 0.635, 0.6419], ["O", 0.709, 0.223, 0.9199], ["Ta", 0.1909, 0.5376, 0.6817], ["O", 0.1598, 0.7823, 0.7206], ["O", 0.3598, 0.1596, 0.6161], ["O", 0.8119, 0.4376, 0.7855], ["N", 0.8544, 0.144, 0.6178], ["Mg", 0.3136, 0.3151, 0.6856], ["N", 0.3438, 0.5135, 0.6676], ["N", 0.0918, 0.8629, 0.8735], ["O", 0.6606, 0.388, 0.9629], ["O", 0.5082, 0.3513, 0.6903], ["O", 0.2312, 0.065, 0.7683], ["O", 0.3424, 0.1783, 0.9633], ["O", 0.0378, 0.0056, 0.9637], ["O", 0.8585, 0.6803, 0.6167], ["Mg", 0.5334, 0.4257, 0.9422], ["O", 0.6434, 0.3403, 0.8639], ["O", 0.8591, 0.0264, 0.6649], ["O", 0.352, 0.6931, 0.9613], ["N", 0.7595, 0.4789, 0.6658], ["O", 0.7102, 0.244, 0.7138], ["O", 0.9896, 0.4816, 0.9564], ["O", 0.1619, 0.6526, 0.7863], ["Mg", 0.949, 0.2103, 0.79], ["O", 0.7049, 0.7945, 0.9681], ["Ta", 0.596, 0.9396, 0.8481], ["Mg", 0.94, 0.7766, 0.8405], ["Mg", 0.0462, 0.703, 0.6411], ["Ta", 0.569, 0.4748, 0.7556], ["O", 0.5482, 0.0147, 0.6157], ["Mg", 0.6929, 0.5071, 0.8831], ["Ta", 0.0449, 0.2015, 0.6408], ["O", 0.3135, 0.9778, 0.918], ["O", 0.0164, 0.5645, 0.6783], ["Ta", 0.9454, 0.225, 0.8554], ["O", 0.1169, 0.353, 0.7672], ["O", 0.169, 0.1686, 0.6619], ["N", 0.6556, 0.9372, 0.8103], ["O", 0.2248, 0.7086, 0.9097], ["Mg", 0.9398, 0.7289, 0.8985], ["Mg", 0.5235, 0.1678, 0.6323], ["N", 0.9795, 0.5045, 0.7416], ["Ta", 0.4608, 0.7004, 0.734], ["Mg", 0.5341, 0.18, 0.6948], ["N", 0.9642, 0.7641, 0.7603], ["N", 0.64, 0.8858, 0.9204], ["Ta", 0.2056, 0.0302, 0.9437]]}, "structure_after_r2scan": {"lattice_angstrom": [[9.567, 5.524, 0.0], [-9.567, 5.524, 0.0], [0.0, 0.0, 48.496]], "sites_fractional": [["Ga", 0.995, 0.4974, 0.5825], ["Ga", 0.1742, 0.8365, 0.5795], ["Ga", 0.0054, 0.0057, 0.5804], ["Ga", 0.1662, 0.3338, 0.5775], ["Ga", 0.332, 0.6646, 0.5783], ["Ga", 0.3368, 0.1687, 0.5792], ["Ga", 0.4966, 0.4991, 0.5783], ["Ga", 0.6692, 0.835, 0.5713], ["Ga", 0.5071, 0.0059, 0.5781], ["Ga", 0.6666, 0.3393, 0.5767], ["Ga", 0.842, 0.6739, 0.5773], ["Ga", 0.8369, 0.1691, 0.5791], ["N", 0.1641, 0.6633, 0.5665], ["N", 0.3391, 0.0013, 0.5649], ["N", 0.17, 0.1687, 0.5651], ["N", 0.333, 0.501, 0.5648], ["N", 0.501, 0.8347, 0.5649], ["N", 0.499, 0.3361, 0.5642], ["N", 0.6702, 0.6677, 0.5648], ["N", 0.8374, 0.0015, 0.5647], ["N", 0.672, 0.1731, 0.5653], ["N", 0.8356, 0.5045, 0.565], ["N", 0.0073, 0.84, 0.5659], ["N", 0.9993, 0.3364, 0.5655], ["Ga", 0.1649, 0.6655, 0.5261], ["Ga", 0.3336, 0.0002, 0.5253], ["Ga", 0.1676, 0.167, 0.5254], ["Ga", 0.3329, 0.4997, 0.5249], ["Ga", 0.4981, 0.8336, 0.5243], ["Ga", 0.499, 0.3329, 0.5248], ["Ga", 0.6671, 0.6648, 0.5243], ["Ga", 0.8364, 0.0023, 0.5244], ["Ga", 0.6676, 0.1677, 0.5252], ["Ga", 0.8346, 0.5004, 0.5252], ["Ga", 0.0019, 0.8352, 0.5256], ["Ga", 0.9999, 0.3349, 0.5256], ["N", 0.0, 0.5, 0.5118], ["N", 0.1667, 0.8333, 0.5118], ["N", 0.0, 0.0, 0.5118], ["N", 0.1667, 0.3333, 0.5118], ["N", 0.3333, 0.6667, 0.5118], ["N", 0.3333, 0.1667, 0.5118], ["N", 0.5, 0.5, 0.5118], ["N", 0.6667, 0.8333, 0.5118], ["N", 0.5, 0.0, 0.5118], ["N", 0.6667, 0.3333, 0.5118], ["N", 0.8333, 0.6667, 0.5118], ["N", 0.8333, 0.1667, 0.5118], ["Ga", 0.0, 0.5, 0.4714], ["Ga", 0.1667, 0.8333, 0.4714], ["Ga", 0.0, 0.0, 0.4714], ["Ga", 0.1667, 0.3333, 0.4714], ["Ga", 0.3333, 0.6667, 0.4714], ["Ga", 0.3333, 0.1667, 0.4714], ["Ga", 0.5, 0.5, 0.4714], ["Ga", 0.6667, 0.8333, 0.4714], ["Ga", 0.5, 0.0, 0.4714], ["Ga", 0.6667, 0.3333, 0.4714], ["Ga", 0.8333, 0.6667, 0.4714], ["Ga", 0.8333, 0.1667, 0.4714], ["N", 0.1667, 0.6667, 0.4583], ["N", 0.3333, 1.0, 0.4583], ["N", 0.1667, 0.1667, 0.4583], ["N", 0.3333, 0.5, 0.4583], ["N", 0.5, 0.8333, 0.4583], ["N", 0.5, 0.3333, 0.4583], ["N", 0.6667, 0.6667, 0.4583], ["N", 0.8333, 1.0, 0.4583], ["N", 0.6667, 0.1667, 0.4583], ["N", 0.8333, 0.5, 0.4583], ["N", 0.0, 0.8333, 0.4583], ["N", 1.0, 0.3333, 0.4583], ["Ga", 0.1667, 0.6667, 0.4179], ["Ga", 0.3333, 1.0, 0.4179], ["Ga", 0.1667, 0.1667, 0.4179], ["Ga", 0.3333, 0.5, 0.4179], ["Ga", 0.5, 0.8333, 0.4179], ["Ga", 0.5, 0.3333, 0.4179], ["Ga", 0.6667, 0.6667, 0.4179], ["Ga", 0.8333, 1.0, 0.4179], ["Ga", 0.6667, 0.1667, 0.4179], ["Ga", 0.8333, 0.5, 0.4179], ["Ga", 0.0, 0.8333, 0.4179], ["Ga", 1.0, 0.3333, 0.4179], ["N", 0.0, 0.5, 0.4047], ["N", 0.1667, 0.8333, 0.4047], ["N", 0.0, 0.0, 0.4047], ["N", 0.1667, 0.3333, 0.4047], ["N", 0.3333, 0.6667, 0.4047], ["N", 0.3333, 0.1667, 0.4047], ["N", 0.5, 0.5, 0.4047], ["N", 0.6667, 0.8333, 0.4047], ["N", 0.5, 0.0, 0.4047], ["N", 0.6667, 0.3333, 0.4047], ["N", 0.8333, 0.6667, 0.4047], ["N", 0.8333, 0.1667, 0.4047], ["Ga", 0.0, 0.5, 0.3643], ["Ga", 0.1667, 0.8333, 0.3643], ["Ga", 0.0, 0.0, 0.3643], ["Ga", 0.1667, 0.3333, 0.3643], ["Ga", 0.3333, 0.6667, 0.3643], ["Ga", 0.3333, 0.1667, 0.3643], ["Ga", 0.5, 0.5, 0.3643], ["Ga", 0.6667, 0.8333, 0.3643], ["Ga", 0.5, 0.0, 0.3643], ["Ga", 0.6667, 0.3333, 0.3643], ["Ga", 0.8333, 0.6667, 0.3643], ["Ga", 0.8333, 0.1667, 0.3643], ["N", 0.1667, 0.6667, 0.3511], ["N", 0.3333, 1.0, 0.3511], ["N", 0.1667, 0.1667, 0.3511], ["N", 0.3333, 0.5, 0.3511], ["N", 0.5, 0.8333, 0.3511], ["N", 0.5, 0.3333, 0.3511], ["N", 0.6667, 0.6667, 0.3511], ["N", 0.8333, 1.0, 0.3511], ["N", 0.6667, 0.1667, 0.3511], ["N", 0.8333, 0.5, 0.3511], ["N", 0.0, 0.8333, 0.3511], ["N", 1.0, 0.3333, 0.3511], ["H", 0.3333, 1.0, 0.3301], ["H", 0.1667, 0.1667, 0.3301], ["H", 0.3333, 0.5, 0.3301], ["H", 0.5, 0.8333, 0.3301], ["H", 0.6667, 0.6667, 0.3301], ["H", 0.6667, 0.1667, 0.3301], ["H", 0.8333, 0.5, 0.3301], ["H", 0.0, 0.8333, 0.3301], ["H", 1.0, 0.3333, 0.3301], ["Ga", 0.9969, 0.4972, 0.9956], ["Ga", 0.1622, 0.8281, 0.9997], ["Ga", 0.001, 0.9987, 0.001], ["Ga", 0.1661, 0.3341, 0.0062], ["Ga", 0.3326, 0.6675, 0.9994], ["Ga", 0.337, 0.1677, 0.0018], ["Ga", 0.4934, 0.4969, 0.0009], ["Ga", 0.6679, 0.8284, 0.0019], ["Ga", 0.4953, 0.9969, 0.998], ["Ga", 0.6644, 0.3407, 0.9971], ["Ga", 0.8261, 0.6635, 0.0057], ["Ga", 0.8286, 0.1587, 0.9989], ["N", 0.1628, 0.6619, 0.0123], ["N", 0.3299, 0.9968, 0.0134], ["N", 0.1678, 0.167, 0.0137], ["N", 0.3283, 0.5022, 0.0147], ["N", 0.5005, 0.8331, 0.0132], ["N", 0.4992, 0.3332, 0.0139], ["N", 0.6599, 0.658, 0.016], ["N", 0.8358, 0.999, 0.0141], ["N", 0.6648, 0.1691, 0.0107], ["N", 0.834, 0.4995, 0.0129], ["N", 0.9969, 0.8302, 0.0136], ["N", 0.9948, 0.3283, 0.0119], ["Ga", 0.1658, 0.6653, 0.0526], ["Ga", 0.3336, 0.9991, 0.0534], ["Ga", 0.1672, 0.1659, 0.0544], ["Ga", 0.3342, 0.5022, 0.0545], ["Ga", 0.4997, 0.8337, 0.0532], ["Ga", 0.5011, 0.3339, 0.0536], ["Ga", 0.6652, 0.6656, 0.0551], ["Ga", 0.8336, 0.0003, 0.0538], ["Ga", 0.6657, 0.167, 0.052], ["Ga", 0.8335, 0.4983, 0.0532], ["Ga", 0.0007, 0.8334, 0.0541], ["Ga", 0.9973, 0.3329, 0.0532], ["N", 0.0, 0.5, 0.0668], ["N", 0.1667, 0.8333, 0.0668], ["N", 0.0, 0.0, 0.0668], ["N", 0.1667, 0.3333, 0.0668], ["N", 0.3333, 0.6667, 0.0668], ["N", 0.3333, 0.1667, 0.0668], ["N", 0.5, 0.5, 0.0668], ["N", 0.6667, 0.8333, 0.0668], ["N", 0.5, 0.0, 0.0668], ["N", 0.6667, 0.3333, 0.0668], ["N", 0.8333, 0.6667, 0.0668], ["N", 0.8333, 0.1667, 0.0668], ["Ga", 0.0, 0.5, 0.1071], ["Ga", 0.1667, 0.8333, 0.1071], ["Ga", 0.0, 0.0, 0.1071], ["Ga", 0.1667, 0.3333, 0.1071], ["Ga", 0.3333, 0.6667, 0.1071], ["Ga", 0.3333, 0.1667, 0.1071], ["Ga", 0.5, 0.5, 0.1071], ["Ga", 0.6667, 0.8333, 0.1071], ["Ga", 0.5, 0.0, 0.1071], ["Ga", 0.6667, 0.3333, 0.1071], ["Ga", 0.8333, 0.6667, 0.1071], ["Ga", 0.8333, 0.1667, 0.1071], ["N", 0.1667, 0.6667, 0.1203], ["N", 0.3333, 1.0, 0.1203], ["N", 0.1667, 0.1667, 0.1203], ["N", 0.3333, 0.5, 0.1203], ["N", 0.5, 0.8333, 0.1203], ["N", 0.5, 0.3333, 0.1203], ["N", 0.6667, 0.6667, 0.1203], ["N", 0.8333, 1.0, 0.1203], ["N", 0.6667, 0.1667, 0.1203], ["N", 0.8333, 0.5, 0.1203], ["N", 0.0, 0.8333, 0.1203], ["N", 1.0, 0.3333, 0.1203], ["Ga", 0.1667, 0.6667, 0.1607], ["Ga", 0.3333, 1.0, 0.1607], ["Ga", 0.1667, 0.1667, 0.1607], ["Ga", 0.3333, 0.5, 0.1607], ["Ga", 0.5, 0.8333, 0.1607], ["Ga", 0.5, 0.3333, 0.1607], ["Ga", 0.6667, 0.6667, 0.1607], ["Ga", 0.8333, 1.0, 0.1607], ["Ga", 0.6667, 0.1667, 0.1607], ["Ga", 0.8333, 0.5, 0.1607], ["Ga", 0.0, 0.8333, 0.1607], ["Ga", 1.0, 0.3333, 0.1607], ["N", 0.0, 0.5, 0.1739], ["N", 0.1667, 0.8333, 0.1739], ["N", 0.0, 0.0, 0.1739], ["N", 0.1667, 0.3333, 0.1739], ["N", 0.3333, 0.6667, 0.1739], ["N", 0.3333, 0.1667, 0.1739], ["N", 0.5, 0.5, 0.1739], ["N", 0.6667, 0.8333, 0.1739], ["N", 0.5, 0.0, 0.1739], ["N", 0.6667, 0.3333, 0.1739], ["N", 0.8333, 0.6667, 0.1739], ["N", 0.8333, 0.1667, 0.1739], ["Ga", 0.0, 0.5, 0.2142], ["Ga", 0.1667, 0.8333, 0.2142], ["Ga", 0.0, 0.0, 0.2142], ["Ga", 0.1667, 0.3333, 0.2142], ["Ga", 0.3333, 0.6667, 0.2142], ["Ga", 0.3333, 0.1667, 0.2142], ["Ga", 0.5, 0.5, 0.2142], ["Ga", 0.6667, 0.8333, 0.2142], ["Ga", 0.5, 0.0, 0.2142], ["Ga", 0.6667, 0.3333, 0.2142], ["Ga", 0.8333, 0.6667, 0.2142], ["Ga", 0.8333, 0.1667, 0.2142], ["N", 0.1667, 0.6667, 0.2274], ["N", 0.3333, 1.0, 0.2274], ["N", 0.1667, 0.1667, 0.2274], ["N", 0.3333, 0.5, 0.2274], ["N", 0.5, 0.8333, 0.2274], ["N", 0.5, 0.3333, 0.2274], ["N", 0.6667, 0.6667, 0.2274], ["N", 0.8333, 1.0, 0.2274], ["N", 0.6667, 0.1667, 0.2274], ["N", 0.8333, 0.5, 0.2274], ["N", 0.0, 0.8333, 0.2274], ["N", 1.0, 0.3333, 0.2274], ["H", 0.3333, 1.0, 0.2485], ["H", 0.1667, 0.1667, 0.2485], ["H", 0.3333, 0.5, 0.2485], ["H", 0.5, 0.8333, 0.2485], ["H", 0.6667, 0.6667, 0.2485], ["H", 0.6667, 0.1667, 0.2485], ["H", 0.8333, 0.5, 0.2485], ["H", 0.0, 0.8333, 0.2485], ["H", 1.0, 0.3333, 0.2485], ["N", 0.514, 0.565, 0.7227], ["O", 0.9783, 0.0744, 0.8676], ["O", 0.2919, 0.1526, 0.8583], ["Ta", 0.0003, 0.9107, 0.7834], ["Ta", 0.6728, 0.7531, 0.894], ["Mg", 0.841, 0.9379, 0.9456], ["Mg", 0.4569, 0.1484, 0.8467], ["O", 0.8045, 0.096, 0.962], ["N", 0.217, 0.5444, 0.7188], ["O", 0.4132, 0.8333, 0.7202], ["Ta", 0.7404, 0.3187, 0.7444], ["Mg", 0.265, 0.835, 0.8071], ["O", 0.1787, 0.2262, 0.7203], ["Mg", 0.6657, 0.7705, 0.7915], ["N", 0.017, 0.339, 0.6657], ["O", 0.0233, 0.0272, 0.6176], ["O", 0.3326, 0.6183, 0.7662], ["Ta", 0.1674, 0.2143, 0.7571], ["Mg", 0.2942, 0.8947, 0.7422], ["N", 0.5122, 0.5278, 0.6165], ["O", 0.5967, 0.8224, 0.7551], ["O", 0.9725, 0.3483, 0.876], ["N", 0.4017, 0.9604, 0.777], ["N", 0.3996, 0.9312, 0.8474], ["N", 0.5755, 0.5867, 0.9131], ["Ta", 0.7288, 0.3591, 0.8181], ["O", 0.018, 0.1817, 0.8185], ["O", 0.0816, 0.8348, 0.8103], ["O", 0.8564, 0.8471, 0.9144], ["O", 0.3175, 0.0301, 0.7138], ["O", 0.5634, 0.8389, 0.6483], ["O", 0.5463, 0.2792, 0.7528], ["Mg", 0.9139, 0.8899, 0.6762], ["O", 0.6958, 0.1983, 0.6559], ["Mg", 0.7506, 0.2502, 0.8811], ["Mg", 0.1859, 0.0265, 0.6363], ["N", 0.4791, 0.9761, 0.9592], ["O", 0.5351, 0.2295, 0.8111], ["Ta", 0.6393, 0.5285, 0.6959], ["Ta", 0.2363, 0.8866, 0.686], ["N", 0.1648, 0.8356, 0.9606], ["N", 0.352, 0.3356, 0.7689], ["Mg", 0.2637, 0.8642, 0.8791], ["Ta", 0.3003, 0.8137, 0.9404], ["O", 0.3948, 0.0211, 0.6627], ["Mg", 0.367, 0.8516, 0.6347], ["N", 0.7275, 0.0771, 0.8612], ["O", 0.4507, 0.4965, 0.9656], ["O", 0.8754, 0.5333, 0.9024], ["Mg", 0.0489, 0.5247, 0.8959], ["Ta", 0.7051, 0.0381, 0.6439], ["Mg", 0.5201, 0.6783, 0.9461], ["O", 0.8454, 0.5566, 0.8322], ["N", 0.9533, 0.4871, 0.6207], ["O", 0.7807, 0.7009, 0.8696], ["O", 0.1461, 0.3264, 0.6148], ["Ta", 0.6482, 0.0469, 0.9377], ["N", 0.7284, 0.1592, 0.7653], ["N", 0.8429, 0.2807, 0.8213], ["O", 0.3572, 0.6787, 0.6159], ["Ta", 0.9253, 0.6547, 0.7269], ["Ta", 0.5786, 0.972, 0.773], ["O", 0.6315, 0.6389, 0.6616], ["O", 0.8502, 0.8413, 0.8091], ["Mg", 0.4051, 0.1547, 0.7795], ["N", 0.7176, 0.4963, 0.7285], ["O", 0.8382, 0.7206, 0.6999], ["O", 0.6117, 0.5817, 0.7834], ["Ta", 0.1223, 0.5152, 0.7558], ["O", 0.1666, 0.1151, 0.9143], ["Mg", 0.9461, 0.6221, 0.7925], ["Ta", 0.127, 0.0508, 0.8764], ["Ta", 0.6835, 0.5291, 0.6328], ["Mg", 0.813, 0.4141, 0.9371], ["O", 0.5546, 0.7606, 0.8648], ["O", 0.9656, 0.0543, 0.768], ["O", 0.253, 0.7305, 0.6673], ["N", 0.0857, 0.8759, 0.6671], ["O", 0.6437, 0.356, 0.6144], ["O", 0.1907, 0.8394, 0.617], ["Ta", 0.8751, 0.3964, 0.6539], ["Ta", 0.463, 0.6316, 0.642], ["O", 0.7067, 0.2206, 0.9197], ["Ta", 0.1671, 0.5309, 0.6807], ["O", 0.1265, 0.7639, 0.7187], ["O", 0.3509, 0.1563, 0.6158], ["O", 0.7777, 0.4391, 0.7827], ["N", 0.8399, 0.1338, 0.6166], ["Mg", 0.2901, 0.3151, 0.6871], ["N", 0.3238, 0.5114, 0.6673], ["N", 0.0797, 0.8608, 0.8735], ["O", 0.663, 0.3931, 0.9614], ["O", 0.481, 0.3414, 0.6891], ["O", 0.1942, 0.0547, 0.7715], ["O", 0.3354, 0.1703, 0.9633], ["O", 0.0306, 0.0002, 0.9633], ["O", 0.8463, 0.6773, 0.6165], ["Mg", 0.5352, 0.4318, 0.9402], ["O", 0.6451, 0.3164, 0.8601], ["O", 0.8481, 0.0224, 0.6638], ["O", 0.3424, 0.6869, 0.961], ["N", 0.7371, 0.4721, 0.6652], ["O", 0.6844, 0.2338, 0.7109], ["O", 0.9749, 0.4696, 0.9595], ["O", 0.129, 0.6396, 0.7846], ["Mg", 0.9037, 0.1873, 0.7873], ["O", 0.6953, 0.7921, 0.9675], ["Ta", 0.5692, 0.9192, 0.8459], ["Mg", 0.9254, 0.7712, 0.8396], ["Mg", 0.033, 0.6996, 0.6404], ["Ta", 0.5372, 0.4584, 0.7553], ["O", 0.5355, 0.0132, 0.616], ["Mg", 0.7431, 0.5109, 0.8698], ["Ta", 0.0317, 0.1968, 0.6408], ["O", 0.3086, 0.9728, 0.9178], ["O", 0.997, 0.5587, 0.6762], ["Ta", 0.9236, 0.2034, 0.8477], ["O", 0.0782, 0.3339, 0.7669], ["O", 0.1609, 0.1711, 0.661], ["N", 0.6134, 0.9131, 0.8079], ["O", 0.218, 0.7045, 0.9071], ["Mg", 0.9273, 0.735, 0.8997], ["Mg", 0.5129, 0.1686, 0.634], ["N", 0.9465, 0.4852, 0.7395], ["Ta", 0.4266, 0.681, 0.7333], ["Mg", 0.4955, 0.1721, 0.6982], ["N", 0.9363, 0.7529, 0.7596], ["N", 0.6289, 0.8908, 0.9191], ["Ta", 0.1993, 0.0252, 0.9433]]}, "definitions": "The barrier for holes is the channel's valence edge less the insulator's, and that for electrons is the insulator's conduction edge less the channel's. By our own rule, the glass's valence edge passes over one filled level for every 20 anions, which in oxides usually puts it 0.2 to 0.7 eV under the highest, and with nitrogen can put it further. Its conduction edge passes over up to as many empty levels that are spread over fewer than ten atoms.", "run_times": ["r²SCAN and HSE06 on the channel's crystal (4 atoms): 11 s on 16 vCPUs (Intel Xeon).", "melt, quench and vibrations of the glass with PET-MAD, 6 runs (111 atoms): 2,278 to 2,385 s each on 4 vCPUs (AMD EPYC).", "r²SCAN relaxation of the glass in the DFT code, 6 runs (111 atoms): 126 to 722 s each on 16 vCPUs (AMD EPYC, Intel Xeon).", "levels of the glass in the DFT code, once with HSE06 and twice with dielectric-dependent PBE0, 6 runs (111 atoms): 217 to 468 s each on 16 vCPUs (AMD EPYC, Intel Xeon).", "melt and quench of the insulator on the channel with PET-MAD, 10 runs (297 atoms): 1,344 to 1,800 s each on 16 vCPUs (AMD EPYC, Intel Xeon).", "r²SCAN relaxation of the stack in the DFT code, 10 runs (387 atoms): 414 to 1,627 s each on 16 vCPUs (AMD EPYC, Intel Xeon)."]}